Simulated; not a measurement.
{"material": "amorphous CaO on GaSb", "family": "amorphous insulators on silicon, germanium and other cubic channels", "design": {"channel": "GaSb", "host": "Ca", "guest": null, "share": 0.1, "nitrogen": 0}, "what": "one periodic stack of amorphous CaO and GaSb(001), with two interfaces", "formula": "Ca84Ga48O96Sb40", "method": "A stack is periodic, with two abrupt interfaces on GaSb(001), and has no native oxide, interlayer, hydrogen or fixed charge. Both of the channel's faces end in Ga. The insulator has just enough extra anions to take the electrons of the faces' cut bonds. The insulator was melted and quenched between the faces by the learned potential PET-MAD, with every mass set to 25 u, under restraints that keep the channel whole, its back bonds free of anions, the anions apart and the film unpolarised. Then r²SCAN relaxed it for up to about eight steps at one k-point, with the channel's inner planes held, and lined up the two sides by the potentials at their atoms. The insulator's edges are medians over 6 cells of the glass alone, which PET-MAD quenched and r²SCAN relaxed. They are from PBE0 with 1/ε∞ of exact exchange, in one snapshot of PET-MAD's zero-point and 300 K vibrations. The channel's edges are HSE06's at r²SCAN's lattice, with the valence edge raised as spin–orbit coupling raises r²SCAN's. The code is our DFT code, but for the channel's lattice and spin–orbit shift and the glass's ε∞, which are VASP's.", "check_against_measurements": {"summary": "This method failed its check, against internal photoemission from one group on 12 channels and photoemission from seven groups on silicon. Between channels, a change in the insulator's conduction edge over the channel's valence edge was 0.68 eV off (root mean square), where 0.5 was allowed and predicting no change gives 0.70. A change of insulator was 0.69 eV off for electrons, against 0.64, and 0.87 for holes, against 0.92. Without silica, both were about twice as far off as predicting no change. Against internal photoemission, the conduction edges of insulators other than silica lay 0.5 eV too low on silicon, on average, and 0.5 eV too high on germanium. Barriers for holes were 0.7 eV too high on average, and Al₂O₃'s and HfO₂'s on silicon 0.9 to 2.3 eV too high. Nine of the alloy channels weren't compared, SiGe among them. The channel's gap, which the barrier for electrons subtracts, is unchecked, as are the density, the permittivity and the bonds.", "properties": {}}, "caveats": ["The potential feels no long-range field, and it sets where the ions near the interface end up, and so the interface's dipole. Melting eight pairs again in r²SCAN moved their mean barriers by up to 0.7 eV, and the standard errors leave that out.", "A stack has a gap if r²SCAN gives it over 0.3 eV at its one k-point. The others are averaged in, and the mean is unsound if they are the majority.", "By our own rule, a cell is partly crystallised if its cations' strongest Bragg peak is over half a perfect crystal's. Glassy ones have 0.15 to 0.4 of it, and some lie between.", "The hybrid's gaps of these glasses can miss those of real films by about 2 eV either way. Silica's is 9.9 eV against a measured 8.9 (Afanas'ev and Stesmans, 2000)."], "this_stack": {"electron_barrier_ev": 1.061, "hole_barrier_ev": 3.191, "r2scan_gap_at_one_k_point_ev": 0.952}, "mean_of_all_stacks": {"electron_barrier_ev": 1.377, "hole_barrier_ev": 2.875, "percent_with_a_gap": 100.0}, "partly_crystallised": false, "strongest_bragg_peak_of_the_cations": 0.265, "mean_atom_of_the_channel_faces": {"bonds_to_insulator_anions": 2.0, "bonds_to_insulator_cations": 0.0, "bonds_along_the_face": 0.0, "share_with_under_four_bonds": 0.0}, "largest_force_left_ev_angstrom": 0.242, "quench_ps": 13.8, "structure_from_learned_potential": {"lattice_angstrom": [[12.272, 0.0, 0.0], [0.0, 12.272, 0.0], [0.0, 0.0, 39.315]], "sites_fractional": [["Ga", 0.0528, 0.0152, 0.3983], ["Ga", 0.2445, 0.2285, 0.3914], ["Ga", 0.0352, 0.529, 0.3911], ["Ga", 0.237, 0.726, 0.392], ["Ga", 0.5878, 0.0068, 0.3987], ["Ga", 0.7488, 0.2238, 0.385], ["Ga", 0.5231, 0.5133, 0.394], ["Ga", 0.7241, 0.723, 0.39], ["Sb", 0.1319, 0.3742, 0.3517], ["Sb", 0.3892, 0.1083, 0.3579], ["Sb", 0.1307, 0.8712, 0.3535], ["Sb", 0.3823, 0.6224, 0.3529], ["Sb", 0.6233, 0.3684, 0.3523], ["Sb", 0.893, 0.1074, 0.353], ["Sb", 0.6341, 0.8705, 0.3496], ["Sb", 0.8799, 0.6239, 0.3531], ["Ga", 0.9999, 0.2489, 0.3131], ["Ga", 0.2548, 0.0005, 0.3142], ["Ga", 0.0001, 0.7534, 0.313], ["Ga", 0.2543, 0.5022, 0.3126], ["Ga", 0.4947, 0.2453, 0.314], ["Ga", 0.7567, 0.0018, 0.3117], ["Ga", 0.496, 0.7499, 0.3121], ["Ga", 0.7497, 0.496, 0.3134], ["Sb", 0.125, 0.125, 0.2731], ["Sb", 0.375, 0.375, 0.2731], ["Sb", 0.125, 0.625, 0.2731], ["Sb", 0.375, 0.875, 0.2731], ["Sb", 0.625, 0.125, 0.2731], ["Sb", 0.875, 0.375, 0.2731], ["Sb", 0.625, 0.625, 0.2731], ["Sb", 0.875, 0.875, 0.2731], ["Ga", 0.0, 0.0, 0.2341], ["Ga", 0.25, 0.25, 0.2341], ["Ga", 0.0, 0.5, 0.2341], ["Ga", 0.25, 0.75, 0.2341], ["Ga", 0.5, 0.0, 0.2341], ["Ga", 0.75, 0.25, 0.2341], ["Ga", 0.5, 0.5, 0.2341], ["Ga", 0.75, 0.75, 0.2341], ["Sb", 0.125, 0.375, 0.1951], ["Sb", 0.375, 0.125, 0.1951], ["Sb", 0.125, 0.875, 0.1951], ["Sb", 0.375, 0.625, 0.1951], ["Sb", 0.625, 0.375, 0.1951], ["Sb", 0.875, 0.125, 0.1951], ["Sb", 0.625, 0.875, 0.1951], ["Sb", 0.875, 0.625, 0.1951], ["Ga", 0.0, 0.25, 0.1561], ["Ga", 0.25, 0.0, 0.1561], ["Ga", 0.0, 0.75, 0.1561], ["Ga", 0.25, 0.5, 0.1561], ["Ga", 0.5, 0.25, 0.1561], ["Ga", 0.75, 0.0, 0.1561], ["Ga", 0.5, 0.75, 0.1561], ["Ga", 0.75, 0.5, 0.1561], ["Sb", 0.125, 0.125, 0.1171], ["Sb", 0.375, 0.375, 0.1171], ["Sb", 0.125, 0.625, 0.1171], ["Sb", 0.375, 0.875, 0.1171], ["Sb", 0.625, 0.125, 0.1171], ["Sb", 0.875, 0.375, 0.1171], ["Sb", 0.625, 0.625, 0.1171], ["Sb", 0.875, 0.875, 0.1171], ["Ga", 0.0029, 0.0001, 0.078], ["Ga", 0.2438, 0.2536, 0.0731], ["Ga", 0.0047, 0.4969, 0.0736], ["Ga", 0.2532, 0.7456, 0.0774], ["Ga", 0.4962, 0.0063, 0.0748], ["Ga", 0.7511, 0.246, 0.0777], ["Ga", 0.4973, 0.5064, 0.0777], ["Ga", 0.7483, 0.7466, 0.0773], ["Sb", 0.1364, 0.3855, 0.0277], ["Sb", 0.367, 0.1282, 0.0302], ["Sb", 0.131, 0.8745, 0.0385], ["Sb", 0.3796, 0.6318, 0.0349], ["Sb", 0.6197, 0.3744, 0.0418], ["Sb", 0.883, 0.1241, 0.0383], ["Sb", 0.6259, 0.8744, 0.0372], ["Sb", 0.8634, 0.6179, 0.0367], ["Ga", 0.9801, 0.2737, 0.9931], ["Ga", 0.2663, 0.9621, 0.9901], ["Ga", 0.9788, 0.766, 0.0048], ["Ga", 0.3078, 0.4978, 0.9849], ["Ga", 0.4852, 0.2924, 0.9957], ["Ga", 0.7809, 0.9698, 0.0006], ["Ga", 0.4823, 0.7816, 0.994], ["Ga", 0.7577, 0.4618, 0.9982], ["Ca", 0.8794, 0.3519, 0.4953], ["Ca", 0.2839, 0.5246, 0.6377], ["O", 0.5088, 0.4502, 0.7261], ["Ca", 0.2161, 0.7089, 0.5848], ["O", 0.9299, 0.2394, 0.8381], ["O", 0.3953, 0.0644, 0.5683], ["O", 0.9617, 0.1921, 0.9533], ["Ca", 0.5631, 0.2801, 0.732], ["Ca", 0.135, 0.3544, 0.5175], ["Ca", 0.255, 0.1975, 0.5697], ["Ca", 0.364, 0.9229, 0.9145], ["O", 0.4401, 0.5556, 0.8016], ["O", 0.5179, 0.0627, 0.824], ["Ca", 0.766, 0.8157, 0.7372], ["O", 0.8551, 0.1004, 0.5666], ["Ca", 0.2725, 0.4718, 0.4285], ["O", 0.9278, 0.6639, 0.6649], ["Ca", 0.5429, 0.4724, 0.8475], ["Ca", 0.6114, 0.494, 0.7715], ["O", 0.0722, 0.7765, 0.8922], ["Ca", 0.2162, 0.2395, 0.6464], ["O", 0.852, 0.3496, 0.99], ["Ca", 0.3079, 0.0344, 0.7037], ["Ca", 0.3488, 0.6136, 0.5193], ["O", 0.4328, 0.6252, 0.6541], ["O", 0.9815, 0.4715, 0.4312], ["Ca", 0.9122, 0.2851, 0.5801], ["O", 0.9996, 0.4769, 0.5171], ["O", 0.3825, 0.843, 0.8003], ["O", 0.7704, 0.0277, 0.8567], ["O", 0.7075, 0.3279, 0.767], ["Ca", 0.0755, 0.7334, 0.6905], ["O", 0.7962, 0.3641, 0.5449], ["Ca", 0.8835, 0.3286, 0.7471], ["Ca", 0.1195, 0.9545, 0.8868], ["Ca", 0.4413, 0.1216, 0.5146], ["Ca", 0.5737, 0.748, 0.4543], ["Ca", 0.1956, 0.1546, 0.4698], ["Ca", 0.072, 0.574, 0.4754], ["Ca", 0.2613, 0.808, 0.752], ["Ca", 0.2182, 0.9478, 0.8149], ["O", 0.7852, 0.1716, 0.4891], ["O", 0.7305, 0.2414, 0.9032], ["Ca", 0.7621, 0.2178, 0.9588], ["Ca", 0.3557, 0.5467, 0.7376], ["O", 0.1676, 0.8954, 0.708], ["Ca", 0.7099, 0.9435, 0.9091], ["Ca", 0.6799, 0.6419, 0.9364], ["Ca", 0.6141, 0.1467, 0.8697], ["O", 0.5044, 0.3031, 0.8666], ["O", 0.1249, 0.1448, 0.4071], ["O", 0.5332, 0.7488, 0.5084], ["Ca", 0.9309, 0.7968, 0.9295], ["Ca", 0.3131, 0.69, 0.8282], ["O", 0.1915, 0.0847, 0.6137], ["O", 0.9414, 0.6936, 0.7475], ["O", 0.1888, 0.6835, 0.6418], ["O", 0.6619, 0.1281, 0.4124], ["O", 0.1521, 0.6094, 0.4083], ["O", 0.5696, 0.229, 0.9621], ["Ca", 0.6721, 0.6901, 0.5456], ["O", 0.6146, 0.0247, 0.5302], ["Ca", 0.7711, 0.7068, 0.6403], ["O", 0.7279, 0.4384, 0.4751], ["Ca", 0.0365, 0.0673, 0.5827], ["Ca", 0.7093, 0.6802, 0.8552], ["O", 0.0166, 0.201, 0.7629], ["Ca", 0.4904, 0.1818, 0.6045], ["O", 0.7203, 0.0272, 0.9612], ["Ca", 0.9845, 0.8252, 0.7865], ["Ca", 0.2477, 0.926, 0.5373], ["O", 0.2963, 0.9956, 0.4837], ["O", 0.436, 0.1512, 0.7354], ["O", 0.3532, 0.295, 0.6092], ["O", 0.2909, 0.2369, 0.5131], ["Ca", 0.8938, 0.8853, 0.8589], ["Ca", 0.064, 0.6695, 0.8472], ["Ca", 0.1176, 0.3575, 0.7121], ["O", 0.5328, 0.0008, 0.9058], ["O", 0.0382, 0.9635, 0.8312], ["Ca", 0.4516, 0.4321, 0.5769], ["O", 0.8542, 0.7166, 0.5572], ["Ca", 0.398, 0.3645, 0.4834], ["Ca", 0.6914, 0.0137, 0.4794], ["Ca", 0.5424, 0.8705, 0.7002], ["O", 0.2402, 0.4931, 0.4833], ["Ca", 0.5339, 0.7485, 0.7779], ["Ca", 0.1015, 0.5779, 0.7674], ["O", 0.0768, 0.2382, 0.5627], ["O", 0.3354, 0.5765, 0.5819], ["Ca", 0.5023, 0.8893, 0.5492], ["O", 0.2832, 0.5845, 0.9484], ["Ca", 0.5728, 0.6051, 0.6926], ["O", 0.1572, 0.4053, 0.6586], ["O", 0.0329, 0.7088, 0.9661], ["O", 0.9481, 0.9794, 0.9092], ["O", 0.9486, 0.4308, 0.7055], ["O", 0.7105, 0.546, 0.6603], ["O", 0.288, 0.797, 0.4294], ["Ca", 0.894, 0.8503, 0.4531], ["O", 0.6965, 0.639, 0.7504], ["O", 0.5813, 0.565, 0.8932], ["Ca", 0.8368, 0.5821, 0.7065], ["O", 0.6939, 0.4773, 0.957], ["O", 0.4566, 0.4733, 0.5228], ["Ca", 0.7047, 0.4408, 0.6129], ["O", 0.2528, 0.0232, 0.763], ["O", 0.598, 0.2986, 0.5838], ["Ca", 0.9319, 0.089, 0.8049], ["O", 0.6881, 0.7791, 0.6856], ["O", 0.2554, 0.2536, 0.8152], ["Ca", 0.9881, 0.8007, 0.528], ["O", 0.4351, 0.7332, 0.7259], ["O", 0.0714, 0.9709, 0.5368], ["O", 0.8952, 0.8826, 0.9833], ["O", 0.2063, 0.6506, 0.7253], ["O", 0.5339, 0.7272, 0.9545], ["O", 0.3594, 0.7644, 0.8831], ["Ca", 0.9929, 0.4945, 0.651], ["O", 0.3511, 0.8281, 0.5801], ["Ca", 0.6982, 0.1944, 0.5414], ["Ca", 0.4293, 0.6372, 0.9175], ["O", 0.452, 0.4705, 0.4314], ["Ca", 0.3274, 0.9643, 0.6161], ["O", 0.1557, 0.7638, 0.8], ["Ca", 0.8394, 0.6021, 0.7888], ["O", 0.1901, 0.7555, 0.5255], ["O", 0.1936, 0.9494, 0.9473], ["Ca", 0.4721, 0.8971, 0.8497], ["Ca", 0.79, 0.4935, 0.4277], ["Ca", 0.3669, 0.9547, 0.4344], ["Ca", 0.012, 0.0228, 0.9616], ["Ca", 0.0898, 0.0551, 0.7322], ["O", 0.7728, 0.7707, 0.9025], ["Ca", 0.8008, 0.3599, 0.8211], ["Ca", 0.3006, 0.4283, 0.8094], ["O", 0.1911, 0.1808, 0.7024], ["O", 0.6002, 0.9079, 0.7541], ["O", 0.4, 0.9022, 0.9751], ["Ca", 0.6296, 0.4243, 0.5241], ["O", 0.8962, 0.7226, 0.8285], ["O", 0.8522, 0.9477, 0.7753], ["Ca", 0.5386, 0.0503, 0.9628], ["O", 0.9393, 0.4433, 0.7894], ["O", 0.0338, 0.9663, 0.4413], ["O", 0.4101, 0.3968, 0.9717], ["O", 0.2256, 0.4144, 0.7564], ["O", 0.6346, 0.6096, 0.407], ["Ca", 0.1792, 0.7271, 0.9373], ["O", 0.7041, 0.5164, 0.8233], ["Ca", 0.5892, 0.3679, 0.9214], ["O", 0.2909, 0.0049, 0.8662], ["Ca", 0.452, 0.0118, 0.7737], ["Ca", 0.0681, 0.3161, 0.8086], ["O", 0.2748, 0.2854, 0.4333], ["O", 0.5459, 0.9408, 0.4389], ["O", 0.4013, 0.9311, 0.6669], ["O", 0.6273, 0.8177, 0.5822], ["O", 0.0346, 0.2412, 0.4799], ["Ca", 0.3207, 0.751, 0.6777], ["O", 0.6195, 0.8084, 0.828], ["O", 0.8921, 0.4419, 0.6075], ["O", 0.8368, 0.926, 0.5022], ["Ca", 0.9955, 0.2821, 0.4261], ["Ca", 0.6873, 0.9625, 0.8055], ["Ca", 0.1593, 0.8411, 0.4697], ["O", 0.6123, 0.5538, 0.5781], ["Ca", 0.8918, 0.5329, 0.5579], ["Ca", 0.3728, 0.1691, 0.8493], ["Ca", 0.8867, 0.1585, 0.8884], ["O", 0.5514, 0.2573, 0.499], ["O", 0.0101, 0.7419, 0.4747], ["O", 0.1803, 0.5471, 0.8245], ["Ca", 0.9415, 0.0857, 0.5073], ["O", 0.8134, 0.3103, 0.4173], ["Ca", 0.2755, 0.2154, 0.7588], ["Ca", 0.7629, 0.935, 0.5568], ["O", 0.7421, 0.7839, 0.4316], ["Ca", 0.4849, 0.6855, 0.6029], ["Ca", 0.6701, 0.2696, 0.4568]]}, "structure_after_r2scan": {"lattice_angstrom": [[12.272, 0.0, 0.0], [0.0, 12.272, 0.0], [0.0, 0.0, 39.315]], "sites_fractional": [["Ga", 0.0513, 0.0147, 0.3974], ["Ga", 0.2398, 0.2305, 0.3928], ["Ga", 0.0312, 0.5331, 0.3926], ["Ga", 0.2407, 0.7242, 0.3922], ["Ga", 0.5696, 0.0149, 0.3985], ["Ga", 0.747, 0.2219, 0.3861], ["Ga", 0.5202, 0.5127, 0.3962], ["Ga", 0.7117, 0.7287, 0.3932], ["Sb", 0.1294, 0.3767, 0.3526], ["Sb", 0.3872, 0.1159, 0.3581], ["Sb", 0.1355, 0.8716, 0.3536], ["Sb", 0.3835, 0.6201, 0.353], ["Sb", 0.6252, 0.3699, 0.3535], ["Sb", 0.8914, 0.1069, 0.3534], ["Sb", 0.6287, 0.8738, 0.3508], ["Sb", 0.8761, 0.6319, 0.3555], ["Ga", 0.9994, 0.2489, 0.3133], ["Ga", 0.2571, 0.0019, 0.314], ["Ga", 0.0004, 0.7547, 0.3135], ["Ga", 0.254, 0.5015, 0.3126], ["Ga", 0.4973, 0.249, 0.3139], ["Ga", 0.7555, 0.9998, 0.3121], ["Ga", 0.4968, 0.7509, 0.3122], ["Ga", 0.7511, 0.4985, 0.3143], ["Sb", 0.125, 0.125, 0.2731], ["Sb", 0.375, 0.375, 0.2731], ["Sb", 0.125, 0.625, 0.2731], ["Sb", 0.375, 0.875, 0.2731], ["Sb", 0.625, 0.125, 0.2731], ["Sb", 0.875, 0.375, 0.2731], ["Sb", 0.625, 0.625, 0.2731], ["Sb", 0.875, 0.875, 0.2731], ["Ga", 0.0, 0.0, 0.2341], ["Ga", 0.25, 0.25, 0.2341], ["Ga", 0.0, 0.5, 0.2341], ["Ga", 0.25, 0.75, 0.2341], ["Ga", 0.5, 0.0, 0.2341], ["Ga", 0.75, 0.25, 0.2341], ["Ga", 0.5, 0.5, 0.2341], ["Ga", 0.75, 0.75, 0.2341], ["Sb", 0.125, 0.375, 0.1951], ["Sb", 0.375, 0.125, 0.1951], ["Sb", 0.125, 0.875, 0.1951], ["Sb", 0.375, 0.625, 0.1951], ["Sb", 0.625, 0.375, 0.1951], ["Sb", 0.875, 0.125, 0.1951], ["Sb", 0.625, 0.875, 0.1951], ["Sb", 0.875, 0.625, 0.1951], ["Ga", 0.0, 0.25, 0.1561], ["Ga", 0.25, 0.0, 0.1561], ["Ga", 0.0, 0.75, 0.1561], ["Ga", 0.25, 0.5, 0.1561], ["Ga", 0.5, 0.25, 0.1561], ["Ga", 0.75, 0.0, 0.1561], ["Ga", 0.5, 0.75, 0.1561], ["Ga", 0.75, 0.5, 0.1561], ["Sb", 0.125, 0.125, 0.1171], ["Sb", 0.375, 0.375, 0.1171], ["Sb", 0.125, 0.625, 0.1171], ["Sb", 0.375, 0.875, 0.1171], ["Sb", 0.625, 0.125, 0.1171], ["Sb", 0.875, 0.375, 0.1171], ["Sb", 0.625, 0.625, 0.1171], ["Sb", 0.875, 0.875, 0.1171], ["Ga", 0.0011, 0.9999, 0.0779], ["Ga", 0.2395, 0.2575, 0.0742], ["Ga", 0.0014, 0.4985, 0.0732], ["Ga", 0.2516, 0.7459, 0.0776], ["Ga", 0.496, 0.0064, 0.0759], ["Ga", 0.7493, 0.2472, 0.0778], ["Ga", 0.4939, 0.5099, 0.078], ["Ga", 0.7499, 0.7449, 0.0767], ["Sb", 0.1262, 0.3811, 0.0277], ["Sb", 0.3631, 0.1292, 0.0351], ["Sb", 0.1247, 0.8707, 0.0393], ["Sb", 0.3716, 0.6298, 0.0347], ["Sb", 0.6165, 0.3764, 0.0434], ["Sb", 0.8753, 0.1191, 0.0384], ["Sb", 0.6213, 0.8719, 0.0383], ["Sb", 0.8637, 0.6182, 0.0342], ["Ga", 0.9652, 0.2659, 0.993], ["Ga", 0.2559, 0.9743, 0.9959], ["Ga", 0.9851, 0.7618, 0.0006], ["Ga", 0.2908, 0.488, 0.9871], ["Ga", 0.4761, 0.2882, 0.0006], ["Ga", 0.7732, 0.964, 0.9996], ["Ga", 0.4688, 0.7868, 0.9965], ["Ga", 0.7498, 0.4607, 0.9981], ["Ca", 0.8696, 0.3499, 0.4961], ["Ca", 0.2629, 0.5003, 0.6308], ["O", 0.4542, 0.4411, 0.729], ["Ca", 0.1954, 0.698, 0.5787], ["O", 0.8833, 0.2304, 0.8403], ["O", 0.3865, 0.068, 0.5712], ["O", 0.9399, 0.1885, 0.9529], ["Ca", 0.5262, 0.2782, 0.7341], ["Ca", 0.1255, 0.3545, 0.5176], ["Ca", 0.2407, 0.1971, 0.5705], ["Ca", 0.3245, 0.9313, 0.9205], ["O", 0.3873, 0.557, 0.808], ["O", 0.4785, 0.0579, 0.8257], ["Ca", 0.7046, 0.8042, 0.7383], ["O", 0.8423, 0.1006, 0.5678], ["Ca", 0.2647, 0.4726, 0.4283], ["O", 0.8799, 0.6747, 0.6645], ["Ca", 0.4913, 0.471, 0.8524], ["Ca", 0.5526, 0.4902, 0.7754], ["O", 0.0176, 0.7542, 0.8837], ["Ca", 0.1923, 0.2392, 0.6484], ["O", 0.8407, 0.3462, 0.9908], ["Ca", 0.2492, 0.0236, 0.7059], ["Ca", 0.344, 0.6174, 0.5157], ["O", 0.3887, 0.6162, 0.6551], ["O", 0.977, 0.4708, 0.4321], ["Ca", 0.9051, 0.2974, 0.5815], ["O", 0.9894, 0.4765, 0.5189], ["O", 0.3212, 0.8412, 0.8031], ["O", 0.7354, 0.0129, 0.8583], ["O", 0.666, 0.3353, 0.7698], ["Ca", 0.9956, 0.7549, 0.7003], ["O", 0.7832, 0.3674, 0.5465], ["Ca", 0.8427, 0.3356, 0.7534], ["Ca", 0.0911, 0.9238, 0.8832], ["Ca", 0.4298, 0.1203, 0.5151], ["Ca", 0.5482, 0.7601, 0.4545], ["Ca", 0.1864, 0.1543, 0.4706], ["Ca", 0.0619, 0.5734, 0.4766], ["Ca", 0.2052, 0.7851, 0.7532], ["Ca", 0.1804, 0.963, 0.8138], ["O", 0.7741, 0.1727, 0.4909], ["O", 0.7018, 0.2337, 0.9047], ["Ca", 0.744, 0.2162, 0.9601], ["Ca", 0.2967, 0.5382, 0.733], ["O", 0.0958, 0.8995, 0.7186], ["Ca", 0.6714, 0.9299, 0.9102], ["Ca", 0.6538, 0.6357, 0.938], ["Ca", 0.5799, 0.1396, 0.8723], ["O", 0.4732, 0.2964, 0.8707], ["O", 0.1239, 0.1426, 0.4089], ["O", 0.5066, 0.7514, 0.5097], ["Ca", 0.9066, 0.7909, 0.9293], ["Ca", 0.2549, 0.6909, 0.835], ["O", 0.1749, 0.0869, 0.616], ["O", 0.8813, 0.6949, 0.7447], ["O", 0.1445, 0.6474, 0.6315], ["O", 0.6564, 0.1281, 0.4131], ["O", 0.1474, 0.6155, 0.4104], ["O", 0.5555, 0.2247, 0.9661], ["Ca", 0.6443, 0.6885, 0.5458], ["O", 0.6045, 0.0187, 0.53], ["Ca", 0.7168, 0.7034, 0.6393], ["O", 0.7215, 0.4337, 0.4748], ["Ca", 0.0211, 0.0683, 0.5839], ["Ca", 0.6634, 0.6757, 0.8566], ["O", 0.9599, 0.199, 0.7676], ["Ca", 0.4699, 0.1923, 0.606], ["O", 0.7047, 0.0207, 0.9611], ["Ca", 0.9355, 0.8169, 0.786], ["Ca", 0.23, 0.9189, 0.5353], ["O", 0.2872, 0.9982, 0.485], ["O", 0.4013, 0.152, 0.736], ["O", 0.3301, 0.3063, 0.6104], ["O", 0.2808, 0.2383, 0.5149], ["Ca", 0.8617, 0.868, 0.8598], ["Ca", 0.9995, 0.6325, 0.8413], ["Ca", 0.0753, 0.3552, 0.7108], ["O", 0.4983, 0.9987, 0.9081], ["O", 0.0004, 0.9518, 0.8282], ["Ca", 0.443, 0.4365, 0.5743], ["O", 0.827, 0.7223, 0.5531], ["Ca", 0.3877, 0.3632, 0.483], ["Ca", 0.682, 0.0132, 0.4783], ["Ca", 0.4763, 0.8438, 0.7028], ["O", 0.2308, 0.4914, 0.4835], ["Ca", 0.4697, 0.7382, 0.7823], ["Ca", 0.0277, 0.5632, 0.7565], ["O", 0.0642, 0.2387, 0.5634], ["O", 0.3235, 0.5747, 0.5784], ["Ca", 0.4852, 0.8924, 0.5512], ["O", 0.2634, 0.5621, 0.9482], ["Ca", 0.5275, 0.5884, 0.6935], ["O", 0.1311, 0.4042, 0.6597], ["O", 0.0343, 0.713, 0.9599], ["O", 0.9341, 0.968, 0.9086], ["O", 0.9216, 0.4509, 0.7172], ["O", 0.6678, 0.534, 0.661], ["O", 0.2947, 0.7922, 0.4303], ["Ca", 0.8836, 0.8533, 0.4502], ["O", 0.6377, 0.6299, 0.7515], ["O", 0.5436, 0.5643, 0.8972], ["Ca", 0.7914, 0.575, 0.7031], ["O", 0.6794, 0.4713, 0.9577], ["O", 0.4528, 0.4777, 0.5207], ["Ca", 0.6901, 0.4403, 0.6117], ["O", 0.2142, 0.0416, 0.7646], ["O", 0.5822, 0.3003, 0.5843], ["Ca", 0.8748, 0.077, 0.8079], ["O", 0.6284, 0.7639, 0.6859], ["O", 0.2188, 0.2607, 0.8167], ["Ca", 0.9646, 0.8052, 0.5249], ["O", 0.3699, 0.7148, 0.7295], ["O", 0.0564, 0.967, 0.5395], ["O", 0.8888, 0.8773, 0.983], ["O", 0.1406, 0.6482, 0.7178], ["O", 0.5167, 0.7361, 0.9561], ["O", 0.2956, 0.7679, 0.8911], ["Ca", 0.9971, 0.5382, 0.6462], ["O", 0.3271, 0.8263, 0.5809], ["Ca", 0.6876, 0.19, 0.5429], ["Ca", 0.4, 0.6483, 0.9222], ["O", 0.4445, 0.4681, 0.4326], ["Ca", 0.3068, 0.9628, 0.6168], ["O", 0.0954, 0.714, 0.7961], ["Ca", 0.7804, 0.5957, 0.788], ["O", 0.1785, 0.7499, 0.5208], ["O", 0.1849, 0.9903, 0.9543], ["Ca", 0.4184, 0.9006, 0.8524], ["Ca", 0.7835, 0.4906, 0.4274], ["Ca", 0.3496, 0.9613, 0.4341], ["Ca", 0.0007, 0.0216, 0.9599], ["Ca", 0.0438, 0.0664, 0.7382], ["O", 0.7438, 0.7629, 0.9032], ["Ca", 0.7549, 0.3588, 0.827], ["Ca", 0.2396, 0.4428, 0.8142], ["O", 0.1476, 0.1817, 0.7043], ["O", 0.5423, 0.892, 0.7559], ["O", 0.3859, 0.9085, 0.9799], ["Ca", 0.6201, 0.418, 0.5213], ["O", 0.836, 0.7171, 0.8261], ["O", 0.7974, 0.9363, 0.777], ["Ca", 0.5213, 0.0476, 0.9649], ["O", 0.9017, 0.4507, 0.7976], ["O", 0.034, 0.9578, 0.4397], ["O", 0.3987, 0.3898, 0.9765], ["O", 0.1682, 0.4218, 0.7585], ["O", 0.6283, 0.6117, 0.4104], ["Ca", 0.1396, 0.6507, 0.9167], ["O", 0.6522, 0.5123, 0.8259], ["Ca", 0.5623, 0.3616, 0.9247], ["O", 0.2545, 0.0043, 0.8663], ["Ca", 0.4108, 0.0129, 0.7741], ["Ca", 0.0237, 0.3005, 0.8117], ["O", 0.269, 0.2856, 0.4351], ["O", 0.5272, 0.9527, 0.4395], ["O", 0.3354, 0.9072, 0.6707], ["O", 0.6055, 0.814, 0.5848], ["O", 0.0251, 0.2402, 0.4808], ["Ca", 0.2539, 0.7251, 0.6738], ["O", 0.5592, 0.7989, 0.8317], ["O", 0.8825, 0.4585, 0.608], ["O", 0.8311, 0.9285, 0.501], ["Ca", 0.9904, 0.2812, 0.4262], ["Ca", 0.6393, 0.9454, 0.8086], ["Ca", 0.1488, 0.8266, 0.466], ["O", 0.5915, 0.5593, 0.5819], ["Ca", 0.8751, 0.5402, 0.5569], ["Ca", 0.3364, 0.1743, 0.8514], ["Ca", 0.8557, 0.1447, 0.8902], ["O", 0.5413, 0.2557, 0.4993], ["O", 0.9927, 0.7391, 0.473], ["O", 0.1554, 0.5479, 0.8525], ["Ca", 0.93, 0.0875, 0.5089], ["O", 0.8093, 0.3066, 0.4194], ["Ca", 0.2466, 0.2258, 0.7591], ["Ca", 0.7505, 0.9281, 0.5559], ["O", 0.7196, 0.7997, 0.434], ["Ca", 0.4543, 0.6841, 0.6044], ["Ca", 0.6613, 0.2665, 0.4564]]}, "definitions": "The barrier for holes is the channel's valence edge less the insulator's, and that for electrons is the insulator's conduction edge less the channel's. By our own rule, the glass's valence edge passes over one filled level for every 20 anions, which in oxides usually puts it 0.2 to 0.7 eV under the highest, and with nitrogen can put it further. Its conduction edge passes over up to as many empty levels that are spread over fewer than ten atoms.", "run_times": ["r²SCAN and HSE06 on the channel's crystal in our DFT code (8 atoms): 64 s on 16 vCPUs (AMD EPYC).", "melt, quench and vibrations of the glass with PET-MAD, 6 runs (112 atoms): 1,870 to 2,284 s each on 4 vCPUs (AMD EPYC).", "r²SCAN relaxation of the glass in our DFT code, 6 runs (112 atoms): 133 to 741 s each on 16 vCPUs (AMD EPYC).", "levels of the glass in our DFT code, once with HSE06 and twice with dielectric-dependent PBE0, 6 runs (112 atoms): 326 to 710 s each on 16 vCPUs (AMD EPYC, Intel Xeon).", "melt and quench of the insulator on the channel with PET-MAD, 10 runs (268 atoms): 1,091 to 1,712 s each on 16 vCPUs (AMD EPYC).", "r²SCAN relaxation of the stack in our DFT code, 10 runs (268 atoms): 513 to 1,572 s each on 16 vCPUs (AMD EPYC, Intel Xeon)."]}